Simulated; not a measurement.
{"material": "amorphous SiO₂/largely crystalline HfO₂ with an oxide layer of 75% P and 25% Nb", "family": "dipole layers between amorphous silica and largely crystalline hafnia", "design": {"dopant": "Nb", "codopant": "P", "share": 75}, "added_cations_1e14_per_cm2": {"Nb": 1.81, "P": 5.44}, "method": "Learned potentials made this structure. NEP89 quenched the two films, and PET-MAD relaxed them, and then, with every mass set to 25 u, melted the middle of the stack at 5000 K, held it at 3200 K for 4.5 ps, cooled it to 1400 K in 9 ps and then to 100 K, and relaxed it. r²SCAN at 500 eV (PAW, Γ point, dipole correction) then relaxed it for up to 12 steps, towards 0.12 eV/Å. Atoms tagged 0 stayed where the potentials put them, and those tagged 2 moved as one body. The undoped stacks' and crystalline oxides' values were calculated beforehand in the DFT code, with the same PAW files. A threshold shift is the vacuum step of a blank, which is the same stack with a layer of HfO₂, less this stack's. Each film's order is measured by the strongest Bragg peak of its outermost 12 cations, which is 1 in a perfect crystal. With only that many atoms, even a glass has a sizeable peak by chance. They are mostly atoms that are held during the melt, so either film can be less ordered nearer the layer. A cell counts only if a chain of bonds to oxygen joins the silica to the hafnia. By our own rule, a bond is within 1.25 times the sum of two covalent radii, or 3.1 Å for Ag, Cd, Hg, Tl, Pb, Bi and Po. This test wasn't applied to the blank's cells, or to those of the check against measurements. In trials with P alone, no chain of bonds joined the silica to the hafnia in 3 of 16 cells. The shift of such a cell is that of two separate faces with the oxide between them, and not of a bonded gate stack.", "check_against_measurements": "This method missed its check: for six elements, differences between mean shifts were 0.32 V off, where 0.25 was allowed and predicting no change gives 0.44. That supports a large change's direction, and not its size. The other quantities are unchecked. No measured shift was compared for Nb. No measured shift was compared for P.", "limits": "There is no silicon channel, gate metal or fixed charge, and the layer was put at the interface by hand. The potentials have no explicit long-range electrostatics. PET-MAD's energies favour large dipoles more than r²SCAN's do, so it probably exaggerates differences between layers. The slab's free faces can set its gap. The melt's height is fixed by an assumed volume for each oxide, which the added thickness mostly repeats.", "zero_of_the_shifts": "The blank only adds HfO₂ to HfO₂, which should shift nothing, yet its vacuum step lies 0.26 ± 0.05 V from that of the stack with no layer, for an unknown cause. So the zero of these shifts is unsure by about that much, and those from the blank were mostly more negative than the measured ones.", "threshold_shift_of_all_cells_V": {"mean": -0.595, "standard_error": 0.086, "cells": 114, "mean_from_the_stack_with_no_layer": -0.318}, "r2SCAN": {"vacuum_step_hafnia_less_silica_eV": -2.299, "slab_gap_eV": 2.996, "highest_filled_state_shares": {"Si": 0.01, "O": 0.94, "Hf": 0.01, "P": 0.05, "Nb": 0.0}, "lowest_empty_state_shares": {"Si": 0.0, "O": 0.32, "Hf": 0.03, "P": 0.01, "Nb": 0.65}, "threshold_shift_V": 0.759, "largest_force_left_eV_per_angstrom": 0.087, "dopants": {"Nb": {"effective_coordination_number": 4.59, "oxygen_bond_angstrom": 1.931, "share_of_its_oxygens_on_Si": 0.0, "share_of_its_oxygens_on_Hf": 0.6}, "P": {"effective_coordination_number": 3.91, "oxygen_bond_angstrom": 1.533, "share_of_its_oxygens_on_Si": 0.05, "share_of_its_oxygens_on_Hf": 0.68}}, "strongest_Bragg_peak_of_the_outermost": {"Hf": 0.99, "Si": 0.49}, "fewest_bonds_to_cut_to_part_the_films": 2, "Si_O_Si_bridges": 47, "oxygens_on_one_Si": 2, "O_O_bonds": 0}, "structure_from_the_learned_potentials": {"cell_angstrom": [10.5, 10.5, 31.0], "elements": "Si O Si O O O O Si Si Si O Si Si O O O O O Si O O O Si Si O O Si O O Si Si O Si O O O O O Si O O Si O O O O O Si Si O O O O Si Si O O O O O O Si Si O O O O Si O Si O O O Hf Hf O Hf Hf O Hf Hf O O O O O O O O O Hf Hf Hf O O O O O O O Hf Hf Hf Hf O O O O Hf O O O Hf O O Hf O O O O O Hf O O O O O Hf O O O O Hf O Hf Hf Hf Hf O O O O O Hf O P O O P P O P Nb O O O O O O O O O O P O O O P Nb O O O", "tags": "1111100100001101100111010101011000010011100001010010110000011100101110112221112112112111112221111212111212121111121222121121221211121111121112211111111111111111111111111111", "positions_angstrom": [[6.231, 6.796, 9.885], [10.047, 8.58, 13.766], [1.466, 4.129, 10.738], [3.47, 1.438, 12.32], [7.274, 0.264, 10.136], [4.228, 0.771, 6.279], [3.615, 0.023, 8.634], [10.2, 6.395, 10.408], [8.544, 1.323, 6.395], [1.654, 8.799, 6.9], [7.317, 7.693, 6.377], [6.32, 3.353, 6.432], [7.894, 5.578, 11.949], [7.28, 3.059, 10.365], [10.498, 6.438, 8.821], [6.508, 5.954, 11.236], [8.924, 5.45, 10.701], [3.289, 8.769, 6.73], [4.272, 9.977, 7.249], [6.544, 8.336, 10.201], [0.734, 0.671, 12.514], [8.385, 6.738, 12.952], [1.027, 1.058, 6.111], [5.92, 2.969, 9.473], [3.034, 5.487, 8.296], [4.94, 1.923, 10.215], [7.544, 6.204, 7.019], [9.944, 7.83, 11.142], [8.376, 9.32, 8.26], [4.984, 1.321, 11.722], [7.506, 2.777, 11.965], [3.107, 3.1, 7.406], [0.102, 6.146, 7.241], [7.594, 2.522, 5.847], [7.888, 10.376, 5.98], [8.828, 1.88, 12.214], [9.104, 5.886, 6.712], [1.35, 9.315, 8.441], [2.242, 0.424, 11.958], [9.812, 0.603, 10.182], [0.91, 5.599, 11.127], [2.081, 4.222, 7.941], [1.308, 1.248, 7.716], [0.946, 4.78, 6.933], [2.177, 1.953, 5.333], [0.623, 2.936, 11.454], [8.712, 1.345, 8.04], [6.773, 9.592, 11.158], [7.343, 9.203, 6.98], [6.665, 4.953, 6.439], [6.135, 2.124, 12.548], [1.139, 9.95, 5.852], [5.43, 10.257, 11.76], [3.923, 5.303, 9.655], [8.544, 0.18, 9.164], [5.803, 9.532, 7.371], [6.145, 2.661, 7.91], [0.892, 7.412, 6.591], [7.179, 6.339, 8.598], [7.747, 4.181, 12.733], [1.251, 3.686, 9.201], [10.242, 1.519, 11.504], [2.012, 0.276, 8.828], [4.918, 3.121, 5.595], [3.087, 4.475, 10.813], [10.025, 1.533, 5.751], [1.957, 0.634, 10.374], [9.11, 8.145, 12.544], [5.226, 4.406, 9.403], [3.613, 2.255, 6.106], [4.599, 6.765, 9.79], [7.953, 9.256, 12.22], [1.975, 9.615, 23.818], [8.981, 7.944, 24.949], [0.242, 5.507, 23.34], [0.105, 8.765, 21.62], [8.998, 2.581, 22.681], [7.358, 0.851, 16.902], [8.99, 4.518, 23.846], [3.759, 4.564, 20.095], [5.526, 7.841, 21.174], [7.232, 6.699, 25.077], [6.886, 9.318, 17.263], [9.001, 1.485, 20.903], [5.479, 1.552, 24.523], [3.849, 8.857, 21.638], [1.426, 7.115, 19.454], [3.437, 8.376, 18.868], [3.098, 1.542, 19.18], [5.453, 1.503, 20.912], [3.722, 0.216, 24.356], [7.223, 0.216, 24.367], [5.478, 7.952, 24.942], [7.22, 1.1, 22.577], [3.626, 3.64, 22.03], [6.022, 7.124, 19.291], [1.789, 4.006, 19.321], [3.734, 9.138, 25.659], [3.378, 5.975, 18.467], [8.982, 1.548, 24.539], [10.469, 0.077, 20.561], [2.558, 2.709, 17.716], [3.849, 0.24, 20.507], [3.742, 5.511, 23.339], [3.643, 6.229, 21.29], [1.981, 1.552, 24.521], [8.82, 9.558, 20.01], [1.97, 7.045, 23.142], [7.349, 5.247, 19.694], [3.503, 1.106, 22.476], [7.223, 6.319, 21.462], [3.64, 10.3, 14.567], [1.951, 2.606, 22.849], [5.492, 4.524, 23.836], [5.667, 4.39, 20.368], [0.221, 0.214, 24.366], [5.472, 7.044, 23.136], [3.731, 6.697, 25.08], [7.634, 2.867, 16.323], [0.227, 9.134, 25.667], [4.376, 3.778, 18.168], [7.238, 0.371, 20.54], [7.221, 9.137, 25.667], [1.902, 7.412, 17.001], [1.991, 4.522, 23.837], [0.232, 6.693, 25.086], [7.272, 3.587, 22.336], [7.247, 5.508, 23.338], [0.295, 6.103, 21.413], [5.776, 0.746, 15.58], [7.148, 1.219, 18.731], [5.48, 9.617, 23.807], [0.604, 8.11, 15.366], [0.442, 1.049, 22.493], [0.016, 5.194, 19.595], [8.848, 7.824, 21.161], [5.561, 2.571, 22.641], [1.978, 7.947, 24.947], [2.969, 4.47, 16.153], [7.11, 8.932, 21.626], [0.267, 3.56, 22.28], [8.984, 7.041, 23.141], [8.975, 9.611, 23.821], [1.988, 8.023, 21.304], [5.475, 9.64, 19.733], [7.265, 4.318, 16.318], [2.768, 9.452, 12.427], [0.867, 1.936, 16.876], [2.508, 7.281, 18.346], [3.487, 8.888, 13.728], [4.978, 7.03, 16.752], [4.324, 0.366, 15.863], [5.446, 8.454, 17.927], [10.176, 5.143, 17.526], [9.45, 7.403, 16.57], [5.936, 4.554, 15.56], [2.38, 8.124, 14.444], [4.263, 9.786, 16.94], [1.938, 9.993, 20.585], [0.28, 5.984, 15.177], [9.272, 0.581, 16.55], [4.754, 8.195, 13.551], [0.266, 0.3, 18.576], [9.746, 5.931, 16.29], [8.426, 5.183, 15.7], [3.549, 1.596, 16.288], [6.952, 4.908, 17.705], [0.216, 0.554, 17.071], [4.467, 5.122, 16.815], [0.904, 9.94, 16.287], [8.94, 4.113, 19.992], [8.954, 6.656, 19.54]]}, "structure_after_r2SCAN": {"cell_angstrom": [10.5, 10.5, 31.0], "elements": "Si O Si O O O O Si Si Si O Si Si O O O O O Si O O O Si Si O O Si O O Si Si O Si O O O O O Si O O Si O O O O O Si Si O O O O Si Si O O O O O O Si Si O O O O Si O Si O O O Hf Hf O Hf Hf O Hf Hf O O O O O O O O O Hf Hf Hf O O O O O O O Hf Hf Hf Hf O O O O Hf O O O Hf O O Hf O O O O O Hf O O O O O Hf O O O O Hf O Hf Hf Hf Hf O O O O O Hf O P O O P P O P Nb O O O O O O O O O O P O O O P Nb O O O", "tags": "1111100100001101100111010101011000010011100001010010110000011100101110112221112112112111112221111212111212121111121222121121221211121111121112211111111111111111111111111111", "positions_angstrom": [[6.209, 6.785, 9.863], [9.941, 8.504, 13.741], [1.439, 4.134, 10.745], [3.443, 1.326, 12.35], [7.257, 0.257, 10.122], [4.228, 0.771, 6.279], [3.615, 0.023, 8.634], [10.158, 6.369, 10.395], [8.544, 1.323, 6.395], [1.654, 8.799, 6.9], [7.317, 7.693, 6.377], [6.32, 3.353, 6.432], [7.842, 5.528, 11.916], [7.24, 3.026, 10.365], [10.498, 6.438, 8.821], [6.467, 5.919, 11.201], [8.897, 5.401, 10.689], [3.289, 8.769, 6.73], [4.272, 9.977, 7.249], [6.549, 8.315, 10.172], [0.702, 0.662, 12.513], [8.297, 6.702, 12.92], [1.027, 1.058, 6.111], [5.881, 2.954, 9.47], [3.034, 5.487, 8.296], [4.894, 1.914, 10.223], [7.544, 6.204, 7.019], [9.856, 7.804, 11.113], [8.376, 9.32, 8.26], [4.944, 1.269, 11.713], [7.463, 2.732, 11.958], [3.107, 3.1, 7.406], [0.102, 6.146, 7.241], [7.594, 2.522, 5.847], [7.888, 10.376, 5.98], [8.795, 1.856, 12.215], [9.104, 5.886, 6.712], [1.35, 9.315, 8.441], [2.188, 0.374, 11.926], [9.796, 0.588, 10.193], [0.868, 5.598, 11.14], [2.081, 4.222, 7.941], [1.308, 1.248, 7.716], [0.946, 4.78, 6.933], [2.177, 1.953, 5.333], [0.586, 2.937, 11.446], [8.712, 1.345, 8.04], [6.739, 9.577, 11.12], [7.343, 9.203, 6.98], [6.665, 4.953, 6.439], [6.102, 2.06, 12.547], [1.139, 9.95, 5.852], [5.383, 10.207, 11.719], [3.902, 5.307, 9.664], [8.544, 0.18, 9.164], [5.803, 9.532, 7.371], [6.145, 2.661, 7.91], [0.892, 7.412, 6.591], [7.179, 6.339, 8.598], [7.684, 4.143, 12.717], [1.25, 3.693, 9.205], [10.216, 1.52, 11.506], [2.012, 0.276, 8.828], [4.918, 3.121, 5.595], [3.055, 4.499, 10.828], [10.025, 1.533, 5.751], [1.934, 0.677, 10.359], [9.013, 8.106, 12.502], [5.191, 4.391, 9.409], [3.613, 2.255, 6.106], [4.581, 6.768, 9.78], [7.885, 9.246, 12.22], [1.618, 9.154, 23.631], [8.624, 7.483, 24.761], [-0.115, 5.046, 23.153], [-0.247, 8.304, 21.445], [8.638, 2.118, 22.506], [7.146, 0.439, 16.709], [8.634, 4.057, 23.659], [3.452, 4.103, 19.919], [5.179, 7.391, 20.989], [6.875, 6.238, 24.889], [6.635, 8.904, 17.082], [8.644, 1.04, 20.735], [5.123, 1.091, 24.336], [3.499, 8.403, 21.446], [1.142, 6.678, 19.236], [3.17, 7.948, 18.682], [2.765, 1.123, 19.01], [5.095, 1.046, 20.728], [3.366, -0.245, 24.168], [6.867, -0.245, 24.18], [5.122, 7.491, 24.755], [6.857, 0.65, 22.397], [3.28, 3.175, 21.851], [5.752, 6.702, 19.121], [1.482, 3.577, 19.134], [3.377, 8.677, 25.471], [3.135, 5.535, 18.32], [8.625, 1.087, 24.352], [10.118, -0.368, 20.391], [2.268, 2.31, 17.539], [3.495, -0.22, 20.304], [3.385, 5.05, 23.152], [3.305, 5.762, 21.118], [1.624, 1.091, 24.334], [8.47, 9.114, 19.834], [1.614, 6.584, 22.955], [7.036, 4.802, 19.519], [3.143, 0.638, 22.286], [6.886, 5.873, 21.285], [3.403, 9.982, 14.431], [1.598, 2.149, 22.667], [5.135, 4.063, 23.648], [5.354, 3.95, 20.206], [-0.136, -0.247, 24.178], [5.116, 6.583, 22.949], [3.375, 6.236, 24.892], [7.474, 2.478, 16.169], [-0.13, 8.673, 25.48], [4.09, 3.34, 17.99], [6.888, -0.066, 20.345], [6.864, 8.676, 25.48], [1.725, 6.938, 16.795], [1.634, 4.061, 23.65], [-0.125, 6.232, 24.898], [6.92, 3.133, 22.156], [6.89, 5.047, 23.151], [0.002, 5.644, 21.22], [5.54, 0.393, 15.442], [6.857, 0.781, 18.53], [5.124, 9.156, 23.619], [0.465, 7.74, 15.219], [0.085, 0.589, 22.313], [-0.292, 4.766, 19.389], [8.488, 7.39, 20.98], [5.208, 2.11, 22.458], [1.621, 7.486, 24.76], [2.717, 4.09, 15.96], [6.75, 8.493, 21.463], [-0.091, 3.097, 22.113], [8.628, 6.58, 22.953], [8.618, 9.15, 23.634], [1.631, 7.565, 21.116], [5.162, 9.208, 19.538], [7.034, 3.912, 16.149], [2.602, 9.322, 12.246], [0.616, 1.506, 16.669], [2.269, 6.832, 18.17], [3.281, 8.632, 13.497], [4.728, 6.597, 16.586], [4.093, 0.001, 15.724], [5.195, 8.04, 17.744], [9.946, 4.762, 17.317], [9.248, 7.049, 16.428], [5.706, 4.099, 15.384], [2.178, 7.826, 14.182], [4.028, 9.397, 16.776], [1.581, 9.531, 20.379], [0.005, 5.634, 14.961], [9.048, 0.128, 16.305], [4.549, 7.959, 13.28], [-0.119, 0.004, 18.438], [9.503, 5.584, 16.104], [8.155, 4.846, 15.558], [3.32, 1.222, 16.168], [6.669, 4.474, 17.539], [-0.044, 0.143, 16.917], [4.223, 4.69, 16.633], [0.721, 9.488, 16.283], [8.64, 3.675, 19.774], [8.638, 6.217, 19.37]]}, "notes_on_the_results": {"note": "This is one small cell. Its step scatters from cell to cell by 0.6 to 1.2 V, depending on the layer, so only the mean of many is a prediction. A state's shares are as the DFT code divides it among the atoms, and another division would give other shares. In 30 of the 114 cells in the mean, cutting 3 bonds or fewer would part the two films. The other 84 have a mean shift of −0.62 ± 0.10 V."}, "run_times": ["melt and quench of 2 cells with the learned potential PET-MAD, 64 runs (172 atoms): 2,128 to 6,033 s each on 4 vCPUs (AMD EPYC, Intel Xeon).", "r²SCAN relaxation, 127 runs (172 atoms): 105 to 955 s each on 16 vCPUs (AMD EPYC, Intel Xeon).", "HSE06 single point, 3 runs (172 atoms): 422 to 523 s each on 16 vCPUs (AMD EPYC, Intel Xeon)."]}